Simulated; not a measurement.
{"formula": "BaRhAuBi2", "space_group": "P2_1/m", "property": "plasma frequency and Fermi velocity", "method": {"name": "r²SCAN+rVV10", "program": "The DFT code and BoltzTraP2 26.3.1", "known_error": "In our tests on 28 metals, its plasma frequencies missed the measured ones by 13% in the median and were mostly too high, most of all in the magnets Fe and FeSn, at 1.7 and 2.6 times the measured."}, "notes": ["BoltzTraP2 interpolated the bands from 1580 irreducible k-points. The sums over the Fermi surface are at 300 K, without spin–orbit coupling. The plasma frequency is Drude's, unscreened. All electrons are taken to have one mean free path λ, which isn't calculated. Correlations that make electrons heavier are left out."], "values": {"plasma_frequency_eV": 3.96, "rms_fermi_velocity_1e5_m_per_s": 6.11, "resistivity_times_mean_free_path_1e-16_ohm_m2": 20.2, "lowest_plasma_frequency_eV": 2.83, "highest_plasma_frequency_eV": 4.46, "resistivity_times_mean_free_path_along_best_axis_1e-16_ohm_m2": 16.3, "resistivity_times_mean_free_path_along_worst_axis_1e-16_ohm_m2": 35.6}, "structure": {"cell": {"a": 4.943, "b": 4.915, "c": 10.831, "beta": 91.05}, "sites": [["Ba", "2e", 0.2401, 0.25, 0.2435], ["Rh", "2e", 0.2532, 0.25, 0.611], ["Au", "2e", 0.7886, 0.25, 1], ["Bi", "2e", 0.2824, 0.25, 0.857], ["Bi", "2e", 0.7492, 0.25, 0.5003]], "relaxed_in": "r²SCAN+rVV10", "starting_structure": "a calculated one from the Open Quantum Materials Database"}, "ground_state": {"method": "r²SCAN+rVV10", "program": "dft", "energy_above_hull_meV_per_atom": 56, "magnetic_order": "none"}, "notes_on_the_results": {"notes": ["The plasma frequency is 4.46 eV along b, 4.38 at 2° from a and 2.83 at 2° from the normal to the ab plane, with a root mean square of 3.96. On their own k-mesh, these sums have 0.42 states per eV and atom at the Fermi level.", "The resistivity times λ is 16.3 × 10⁻¹⁶ Ω m² along b, 16.9 along a and 35.6 normal to the ab plane, with a harmonic mean of 20.2."]}, "run_times": {"this_property": ["r²SCAN+rVV10 single point with band energies, 8 runs (10 atoms, 160 k-points): from 15 s (bands at 220 k-points) to 47 s (bands at 790 k-points) on 16 vCPUs (Intel Xeon), summing to 4.5 min.", "BoltzTraP2, band interpolation and Boltzmann transport, 4 runs (10 atoms, 6 bands): from 3 s (88 irreducible k-points) to 14 s (1,580 irreducible k-points) on 4 vCPUs (AMD EPYC), summing to 26 s.", "Together these used 75 vCPU-minutes."]}}